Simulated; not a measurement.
{"formula": "AgScSe2", "space_group": "P-42_1m", "property": "band gap under pressure", "method": {"name": "r²SCAN, from cells of slightly less and more volume with the shape and atoms relaxed, at 0 K", "program": "dft", "known_error": "In our tests of r²SCAN on nine mostly stiff crystals without moments, the gap's dE/d ln V was on average 1.0 eV from the measured one and its dE/dP 7 meV per GPa, though a soft crystal's error per GPa can be many times that."}, "notes": ["The remaining notes are on the crystal's structure and ground state.", "r²SCAN puts Cu's and Ag's filled d levels too high, so such a compound's gap is typically 0.6 to 1.1 eV too narrow, and can close."], "caution": "The crystal's structure or ground state is in some doubt; see the notes after the results.", "values": {"gap_slope_with_pressure_meV_per_GPa": -18.3, "gap_slope_with_log_volume_eV": 1.2, "least_direct_gap_slope_with_log_volume_eV": 1.34, "hydrostatic_bulk_modulus_GPa": 65.5}, "structure": {"cell": {"a": 6.585, "c": 4.045}, "sites": [["Ag", "2a", 0, 0, 0], ["Sc", "2c", 0, 0.5, 0.2048], ["Se", "4e", 0.1983, 0.6983, 0.713]], "relaxed_in": "r²SCAN", "starting_structure": "a calculated one from the Alexandria database"}, "ground_state": {"method": "r²SCAN", "program": "dft", "energy_above_hull_meV_per_atom": 35, "band_gap_eV": 0.8, "magnetic_order": "none"}, "notes_on_the_results": {"notes": ["With 2% less and more volume (steps of 0.02 in ln V), and the shape and atoms relaxed, the pressure changes by +1.37 and −1.25 GPa, which is a bulk modulus of 65.5 GPa. Each 1% of volume changes a by 0.34% and c by 0.31%.", "The r²SCAN gap changes by −25 meV when squeezed and by +23 meV when stretched, so dE/d ln V is 1.20 eV and dE/dP is −18.3 meV per GPa.", "The least direct gap changes by −28 meV when squeezed and by +26 meV when stretched, so its dE/d ln V is 1.34 eV and its dE/dP is −20.5 meV per GPa.", "The remaining notes are on the crystal's structure and ground state.", "Another structure of this formula, one from the Materials Project in space group P-3m1, lies 35 meV per atom below the crystal."]}, "run_times": {"this_property": ["r²SCAN relaxation in a fixed cell, 5 runs (8 atoms, 216 k-points): from 19 s (1 step) to 85 s (2 steps) on 4 vCPUs (Intel Xeon), summing to 4.7 min.", "r²SCAN single point with band energies, 3 runs (8 atoms, 128 k-points): from 21 s (bands at 59 k-points) to 29 s (bands at 37 k-points) on 4 vCPUs (Intel Xeon), summing to 71 s.", "Together these used 24 vCPU-minutes."]}}